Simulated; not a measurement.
{"formula": "NiVTe2", "space_group": "Pmna", "property": "orbital make-up of the electronic states", "method": {"name": "r²SCAN+rVV10, with Löwdin's projections of the states", "program": "our DFT code", "known_error": "In our tests on 61 crystals, our DFT code and VASP agreed within 0.05 eV on a centre and 1 point on a share nine times in ten, but another choice of orbitals often changes a share by 10 to 60% of itself, and typically moves a centre by 0.1 eV, or by 0.3 for an early metal's d and 0.7 for a metal's p."}, "notes": ["Our DFT code projects the states on free atoms' orbitals, made orthogonal by Löwdin's method, and our own script averages over energy, so counts and shares are approximate.", "A shell's centre is the mean energy of the middle 80% of its filled states, over all its element's atoms, and its marks are the means around their 10% and 90% points. Its count includes its share of the bonds, so a formally empty shell has one too.", "Energies are from the Fermi level, and states are counted down to −12 eV, or −17 for V 3d, Te 5s and Te 5p. A shell may have gaps between its marks, so its centre is a mean and needn't be a level. Weight in a distant band can pull a mark far out, and the centre too.", "Densities of states are of both spins, and are converged to about 5%, except beside narrow peaks and in dips. Those at the Fermi level are averaged over about 0.1 eV, so beside a steep edge they take in its tail.", "The rest of the states lies in shells that aren't named, such as most elements' outer s, or in no orbital, as between the atoms. Most metals' empty p shells aren't projected on, so their neighbours' counts and shares take in part of that weight.", "These states are calculated without spin–orbit coupling, which would split Te 5p.", "The remaining notes are on the crystal's structure and ground state.", "r²SCAN+rVV10 can give a metal moments that are too large, or that the real one lacks, and can choose the wrong order."], "caution": "The crystal's structure or ground state is in some doubt; see the notes after the results.", "values": {"filled_shells": {"Ni 3d": {"electrons_per_atom": 8.9, "centre_eV": -2.23, "lower_mark_eV": -4.0, "upper_mark_eV": -0.8}, "V 3d": {"electrons_per_atom": 3.9, "centre_eV": -1.84, "lower_mark_eV": -4.6, "upper_mark_eV": -0.4}, "Te 5s": {"electrons_per_atom": 1.8, "centre_eV": -11.78, "lower_mark_eV": -12.8, "upper_mark_eV": -7.3}, "Te 5p": {"electrons_per_atom": 4.3, "centre_eV": -3.56, "lower_mark_eV": -5.7, "upper_mark_eV": -1.0}}, "states_at_the_fermi_level_per_eV_per_atom": 0.2, "mean_states_per_eV_per_atom_in_ranges_from_the_fermi_level": {"−1.5 to 0 eV": 0.97, "−0.3 to 0 eV": 0.56, "0 to 0.3 eV": 0.55, "0 to 1.5 eV": 0.59}, "shares_at_the_fermi_level_percent": {"V 3d": 42, "Te 5p": 27, "Ni 3d": 27, "Te 5s": 1, "the rest": 4}, "states_at_the_fermi_level_per_eV_per_atom_of_its_element": {"Ni 3d": 0.22, "V 3d": 0.34, "Te 5s": 0.004, "Te 5p": 0.11}}, "structure": {"cell": {"a": 7.852, "b": 7.274, "c": 6.132}, "sites": [["Ni", "4h", 0, 0.1204, 0.151], ["V", "4e", 0.2871, 0, 0], ["Te", "4g", 0.25, 0.3144, 0.25], ["Te", "4h", 0, 0.2117, 0.7521]], "relaxed_in": "r²SCAN+rVV10", "starting_structure": "a calculated one, made by putting other elements into a structure from the Materials Project or the Crystallography Open Database and relaxing it with the learned potential PET-OMat"}, "ground_state": {"method": "r²SCAN+rVV10", "program": "our DFT code", "energy_above_hull_meV_per_atom": 13, "magnetic_order": "antiferromagnetic"}, "notes_on_the_results": {"notes": ["Within 1.5 eV of the Fermi level the density of states, per eV and atom and averaged over about 0.1 eV, is highest (1.41) at −0.70 eV. Within 1.5 eV of the Fermi level it is lowest (0.20) at the Fermi level.", "The remaining notes are on the crystal's structure and ground state.", "A non-collinear magnetic order, of which none was calculated, is likely to be lower.", "Against the structure on which the magnetic orders were first compared, the lowest one's relaxation strains the crystal by up to 1.3% and shifts atoms by up to 0.08 Å."]}, "run_times": {"this_property": ["Our DFT code, r²SCAN+rVV10 single point with density of states (16 atoms, 150 k-points, 891-point k-mesh for the density of states, spin-polarised): 3.2 min on 16 vCPUs (AMD EPYC)."]}}